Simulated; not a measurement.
{"formula": "AgAuTe4", "space_group": "P2/c", "property": "the elastic constants, and the bulk, shear and Young's moduli", "method": {"name": "small strains, starting from the crystal as relaxed in SCAN", "program": "VASP 6.6.1", "run_in": "SCAN", "as_run": ["VASP strained the relaxed crystal, in SCAN."], "by_quantity": ["bulk modulus: SCAN, Hill's mean"], "in_general": "The cell is strained slightly along each independent direction, its atoms are relaxed, and the elastic constants are read from the stresses, in the ground state's own method and magnetic order. The moduli are Hill's means for a dense polycrystal at 0 K. They say how a perfect crystal gives at first, and nothing of when it yields or breaks. Our DFT code, VASP or ABINIT gives the forces and stresses, and our own scripts fit the constants to them. Outside our DFT code they also relax the atoms, and they correct VASP's stress for its cutoff."}, "notes": ["VASP strained the relaxed crystal, in SCAN."], "caution": "Some of these results are doubtful; see the notes after them.", "structure": {"cell": {"a": 8.93, "b": 4.528, "c": 10.181, "beta": 124.19}, "sites": [["Ag", "2e", 0, 0.0213, 0.25], ["Au", "2b", 0.5, 0.5, 0], ["Te", "4g", 0.2056, 0.4712, 0.2065], ["Te", "4g", 0.3072, 0.1053, 0.0436]], "relaxed_in": "SCAN", "starting_structure": "a measured one from the Crystallography Open Database"}, "values": {"bulk_modulus_in_GPa": 30, "shear_modulus_in_GPa": 20, "Young's_modulus_in_GPa": 49}, "notes_on_the_results": {"notes": ["Elastic constants in GPa (atoms relaxed under strains of about 2%, x along a and y in the plane of a and b): C₁₁ = 61.0, C₁₂ = 21.2, C₁₃ = 20.6, C₂₂ = 36.3, C₂₃ = 14.1, C₃₃ = 79.5, C₄₄ = 16.2, C₅₅ = 26.4, C₆₆ = 25.8, C₁₅ = −4.3, C₂₅ = −4.9, C₃₅ = 6.6, C₄₆ = −5.7.", "A polycrystal, by Hill's mean: bulk modulus 30.3 GPa, shear modulus 20.1 GPa, Young's modulus 49.3 GPa, Poisson's ratio 0.23.", "A strain moves atoms by up to 0.06 Å, so a constant may depend on the strain's size."]}, "run_times": {"this_calculation": ["The learned potential PET-OMat, finite-difference Hessian to precondition DFT's relaxation, 9 runs (12 atoms): 9 to 12 s each on 4 vCPUs (AMD EPYC), summing to 94 s.", "VASP, SCAN relaxation in a fixed cell for the elastic constants, 9 runs (12 atoms, 637 k-points): from 26 min (5 steps) to 2.6 h (7 steps) on 32 vCPUs, summing to 11 h.", "VASP, SCAN single point for the elastic constants (12 atoms, 637 k-points): 22 min on 16 vCPUs (AMD EPYC).", "Together these used 362 vCPU-hours."]}}